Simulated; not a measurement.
{"title": "Selective deposition: binding and first reactions of OctSH [1-octanethiol] on methylated amorphous SiO₂ (a model of SiOCH), with 2.8 Si–CH₃ and 1.4 OH per nm²", "notation": "A star marks what is bound to the surface.", "series": [{"series": "Selective deposition: OctSH [1-octanethiol] on each surface", "what_changes": "the surface"}, {"series": "Selective deposition: each inhibitor on methylated amorphous SiO₂ (a model of SiOCH), with 2.8 Si–CH₃ and 1.4 OH per nm²", "what_changes": "the inhibitor"}], "method": {"slab": "The slab was cut from a glass that the learned potential PET-MAD-S 1.6 quenched from the melt, and that r²SCAN+rVV10 relaxed to zero stress. Its lower part is held, and the cut bonds there are capped with H or OH. That potential chose which silanols to condense, and CH₃ then took the place of four of the six OH that were left. One OH lies in the open, and the other is sheltered, on a Si that also bears a CH₃. r²SCAN+rVV10 relaxed that, and found none of a learned potential's annealed forms lower. The cell holds 2 copies of that patch, and the counts and areas in its description are for one. For this record DFT relaxed all but the 68 held atoms of the slab's 218 (Si₅₈C₈H₄₀O₁₁₂), in a periodic cell of 16.90 by 17.16 Å at 90° (2.90 nm²) that is 35 Å high.", "dft": "Plane-wave PAW DFT, with a cutoff of 540 eV (around which the plane waves fade out), the Γ point alone, Gaussian smearing of 0.01 eV and a dipole correction. Each gas is one molecule in a box, at the same cutoff. Structures were converged on r²SCAN+rVV10's own forces, to 0.03 eV/Å unless a doubt says otherwise, by our optimiser, in which a learned potential only chooses the next point. Each energy is then a single point with a search for lower electronic states, magnetic ones included. The values in HSE06-D3(BJ), optB88-vdW, rev-vdW-DF2 and ωB97M-V are such single points on r²SCAN+rVV10's structures, and not those methods' own minima or saddles.", "search_for_poses": "Poses of the whole molecule were proposed by the learned potential PET-MAD-S 1.6.0 and another learned potential, from 240 starts and by brief heating. DFT relaxed 7 of the lowest. The bound state is the lowest that stayed whole, of those and of the reactions' own starts, and a lower one may exist.", "search_for_reactions": "The sorts of reaction were chosen by rule, from the molecule's groups and the face's sites. Each was searched with the potential PET-MAD (PET-MAD-S 1.6, learned from r²SCAN without spin), with D3(BJ) added, from many docked starts at a few sites of each kind and from the lowest poses, by climbing from half-made bonds and by driving them. A second search with a learned potential proposed further paths. DFT followed the likeliest paths of the likeliest sorts, going by their tops and by how firmly their products are held. A product is its own path's, and a lower one may lie at another site. A saddle has a negative curvature in DFT, and was followed down on both sides. No barrier was searched for between the gas, the bound state and a path's own start. A lower path, or another reaction altogether, may exist.", "warnings": "The optimiser's points go through the program's interface for dynamics, which can warn of a trajectory's energy whenever the search jumps to an unrelated structure. A real change of electronic state at a given structure shows against its single point, and is then listed as a doubt.", "states": "All of these are r²SCAN+rVV10's, unless a key names another method. An atom's number is its place in the cell, and a bonded neighbour is any atom within about 1.3 times the sum of the covalent radii, which at a saddle can be a mere contact. Energies count from the surface before the step, with any arriving gas far away. An imaginary wavenumber is from DFT's curvature along a direction that the optimiser's model gave, so its size is a lower limit. A slab's gap and edges are those of the whole thin slab at its k-points, surface states and underside included, so they aren't the material's own. Where a molecule has no bound empty level, its LUMO is a state of its box. The dipole is the whole cell's, and is positive where its positive end is on top. Lists of vibrations hold the other atoms still, and so can give a smaller imaginary one. Positions are those of the molecule and the atoms that hold it, with the vacuum along +z."}, "known_errors": ["This method's transition states missed our check against measurements: r²SCAN+rVV10 put 18 of 19, mostly of small molecules on silicon and metals, lower against the gas than experiments do, and was off by 0.38 eV on average (76% of their mean size, or 3.7 decades in a rate at 250 °C), and rev-vdW-DF2 by 0.30 eV (59%). A second check judged r²SCAN+rVV10's mean errors by pass marks that we fixed beforehand. Its measurements are mostly of small molecules, and its desorptions mostly of weakly bound ones, near 200 K. The 55 free-energy barriers to desorption from metals were 22% off, mostly too high, which passes, but is no better than guessing one value for all (rev-vdW-DF2 was 30% off, mostly too low, and misses). Without Au and Ag r²SCAN+rVV10's error is 32%, which would miss. The 31 on bare oxides and graphite were 18% off, which passes (rev-vdW-DF2 was 29% off, and misses). The 20 prefactors of desorption were 1.5 decades off, mostly too high, which only just passes, but is no better than guessing one value for all. The 16 free-energy barriers to a first reaction on metals were 26% off, mostly too low, which misses (rev-vdW-DF2 was 26% off, mostly too low, and misses). The 14 free-energy barriers to a layer's decomposition on metals were 51% off, mostly too high, which misses, and is no better than guessing one value for all (rev-vdW-DF2 was 50% off, and misses). The worst was four times too high, in a perfect layer that left its fragments no free site, and 3 more layers gave no value. The 10 chances that a precursor reacts at a collision were 4.2 decades off, too high in 8, which misses, and is no better than guessing one value for all (rev-vdW-DF2 was 4.0 decades off, too high in 8, and misses). About half of those references are our estimates from the dose that saturates a face, whereas the calculation is for its best site. The 12 chances that H₂ or CH₄ reacts at a collision with a metal were 1.6 decades off, too high in 12, which passes (rev-vdW-DF2 was 1.0 decades off, too high in 10, and passes). The 43 full layers' densities were 27% off, which misses. On metals the outcome was right for 42 of 43 molecules that react on heating, and 18 of 27 that leave whole, which misses. Another 5 of its slowest cases hadn't ended. No rate was checked for a precursor of Mo, Ru or Hf, on a native oxide, or for any precursor on a layer.", "In r²SCAN+rVV10, 39 bound states moved by 0.02 eV on average (1% of the binding), and by 0.2 eV at most. The tops of 34 fastest reactions moved by 0.11 eV (11% of the barrier): four were lower by 0.1 to 0.5 eV, and three were higher, the worst by 0.8 and 1.2 eV. Once a slower reaction's top fell by 0.5 eV, which made it the fastest. Both searches share their potentials and their rules for sites, so they can miss the same path.", "Outside the rates, energies are electronic ones, extrapolated to no smearing, with no zero-point, thermal or entropy terms and no spin–orbit coupling. They hold for this slab and coverage, and the slab's size wasn't varied for this case.", "The face is one ideal slab, without steps, defects or impurities other than any that its description names, and it carries one such molecule in each cell.", "These are calculated steps on ideal slabs, and no forecast of whether or where a film grows, even where the methods agree. A rule that we built on such steps called 22 of 50 published cases of selective deposition rightly (44%), where always saying “no selectivity” gets 25.", "The SiOCH slab may not be in its lowest form. "], "doubts": ["This is one patch of 1.5 nm² of one glass, whose sites differ from each other and from other patches'. It has strained small rings, and hollows about 5 Å deep. Its methyls are all on top, where a real low-k film also has them inside, and often pores."], "binding": {"value": {"quantity": "adsorption energy, which is negative where it binds. With its sign turned it's the barrier to desorption, if none lies in the way of adsorption", "eV": {"r²SCAN+rVV10": -0.89, "HSE06-D3(BJ)": -1.01, "optB88-vdW": -1.14, "rev-vdW-DF2": -0.84, "ωB97M-V": -0.92}, "agreement": "The slab's 5 methods with dispersion agree on the sign, and span 0.30 eV, or 34% of r²SCAN+rVV10's value."}, "relaxed_poses_above_the_lowest_in_r²SCAN+rVV10_eV": "0.00, 0.00, 0.01, 0.06, 0.08, 0.12, 0.24. These are the relaxations' own energies, before any search for a lower magnetic state.", "held_by": "1 hydrogen bond between its S and the face's H", "shortest_distances_Å": {"its S to the face's H": 2.23}, "states": {"the surface alone": {"bonded_neighbours_Å": {"O145": "Si149 1.61, Si133 1.63", "H213": "O211 0.96"}, "bader_charges_e": {"O145": -1.67, "H213": 0.61}, "gap_eV": {"r²SCAN+rVV10": 6.29, "HSE06-D3(BJ)": 7.32}, "band_edges_from_the_vacuum_eV": {"r²SCAN+rVV10": {"highest_filled": -7.73, "lowest_empty": -1.43}, "HSE06-D3(BJ)": {"highest_filled": -8.56, "lowest_empty": -1.24}}, "dipole_e_Å": -0.27}, "the free molecule": {"bonded_neighbours_Å": {"S227": "H245 1.34, C226 1.82", "H245": "S227 1.34"}, "bader_charges_e": {"S227": 0.0, "H245": -0.06}, "homo_lumo_gap_eV": {"r²SCAN+rVV10": 5.35, "HSE06-D3(BJ)": 5.73}}, "the bound molecule": {"bonded_neighbours_Å": {"O145": "Si149 1.62, Si133 1.63", "H213": "O211 0.98", "S227": "H245 1.34, C226 1.83", "H245": "S227 1.34"}, "bader_charges_e": {"O145": -1.67, "H213": 0.61, "S227": -0.04, "H245": -0.01, "sum over the atoms from the gas": 0.05}, "gap_eV": {"r²SCAN+rVV10": 4.74, "HSE06-D3(BJ)": 5.53}, "dipole_e_Å": -0.34}}, "vibrations": {"method": "r²SCAN+rVV10, harmonic, with imaginary wavenumbers written as negative", "moving_atoms": "C8H18S", "zero_point_energy_less_the_reactants_eV": 0.04, "wavenumbers_per_cm": [3105, 3104, 3082, 3054, 3044, 3041, 3036, 3020, 3016, 3012, 3006, 3004, 2999, 2997, 2984, 2980, 2974, 2699, 1505, 1499, 1493, 1490, 1482, 1477, 1475, 1472, 1471, 1400, 1388, 1384, 1376, 1343, 1338, 1334, 1324, 1316, 1299, 1285, 1256, 1243, 1222, 1206, 1144, 1091, 1080, 1076, 1071, 1054, 1024, 1016, 1005, 940, 903, 863, 832, 797, 756, 738, 732, 729, 485, 452, 365, 349, 289, 259, 216, 185, 181, 159, 150, 119, 114, 95, 90, 85, 65, 56, 44, 35, 22]}, "positions_Å": "Si133 9.68 4.82 13.95; O145 8.36 5.05 14.88; Si149 6.84 5.13 14.33; O211 8.52 9.82 15.82; H213 8.23 9.06 16.36; C219 17.35 12.29 17.88; C220 16.69 11.08 17.23; C221 15.30 10.81 17.79; C222 14.58 9.65 17.11; C223 13.24 9.33 17.77; C224 12.37 8.36 16.99; C225 11.00 8.19 17.64; C226 10.12 7.20 16.90; S227 8.45 7.26 17.65; H228 18.33 12.49 17.45; H229 17.47 12.14 18.95; H230 16.74 13.18 17.73; H231 16.63 11.22 16.15; H232 17.32 10.19 17.39; H233 14.69 11.71 17.68; H234 15.37 10.62 18.86; H235 15.22 8.75 17.14; H236 14.43 9.88 16.05; H237 12.68 10.26 17.91; H238 13.41 8.94 18.78; H239 12.24 8.72 15.96; H240 12.87 7.38 16.90; H241 11.12 7.87 18.68; H242 10.50 9.17 17.66; H243 10.50 6.18 16.98; H244 10.04 7.46 15.85; H245 7.88 6.29 16.91"}, "reactions": [{"sort": "condensation of its S–H with the face's O–H group", "equation": "OH* + OctSH → C₈H₁₇S* + H₂O", "reacting_bonds": {"where_the_path's_search_began": "in place of an OH bonded to one Si, with the molecule's hydrogen going straight to the OH", "bonds_to_form": ["H245–O211", "Si141–S227"], "bonds_to_break": ["S227–H245", "Si141–O211"]}, "outcome": "One saddle was found on the path.", "values": [{"quantity": "barrier, from the bound molecule to the highest saddle", "eV": {"r²SCAN+rVV10": 1.57, "HSE06-D3(BJ)": 1.6, "optB88-vdW": 1.54, "rev-vdW-DF2": 1.52, "ωB97M-V": 1.67}, "agreement": "The slab's 5 methods with dispersion span 0.15 eV, or 10% of r²SCAN+rVV10's value."}, {"quantity": "energy of the highest saddle, from the reactants apart", "eV": {"r²SCAN+rVV10": 0.68, "HSE06-D3(BJ)": 0.58, "optB88-vdW": 0.4, "rev-vdW-DF2": 0.68, "ωB97M-V": 0.75}, "agreement": "The slab's 5 methods with dispersion agree on the sign, and span 0.35 eV, or 51% of r²SCAN+rVV10's value."}, {"quantity": "reaction energy with all the products on the surface, from the reactants apart", "eV": {"r²SCAN+rVV10": -0.08, "HSE06-D3(BJ)": -0.21, "optB88-vdW": -0.34, "rev-vdW-DF2": -0.01, "ωB97M-V": -0.13}, "agreement": "The slab's 5 methods with dispersion agree on the sign, and span 0.33 eV, about a value near zero."}, {"quantity": "reaction energy with the by-product in the gas, from the reactants apart", "eV": {"r²SCAN+rVV10": 0.14, "HSE06-D3(BJ)": -0.08, "optB88-vdW": -0.17, "rev-vdW-DF2": 0.12, "ωB97M-V": 0.02}, "agreement": "The slab's 5 methods with dispersion disagree on the sign, and span 0.31 eV, or 221% of r²SCAN+rVV10's value."}, {"quantity": "desorption energy of the by-product, which includes the surface's relaxation afterwards, with no barrier searched for", "eV": {"r²SCAN+rVV10": 0.22, "HSE06-D3(BJ)": 0.13, "optB88-vdW": 0.17, "rev-vdW-DF2": 0.13, "ωB97M-V": 0.15}, "agreement": "The slab's 5 methods with dispersion agree on the sign, and span 0.09 eV, or 41% of r²SCAN+rVV10's value."}], "states": [{"state": "the path's start", "is": "a minimum", "energy_eV": -0.55, "lengths_Å": {"H245–O211": 3.23, "Si141–S227": 3.8, "S227–H245": 1.34, "Si141–O211": 1.62}, "bonded_neighbours_Å": {"Si141": "O155 1.61, O211 1.62, O129 1.62, O132 1.65", "O211": "H213 0.96, Si141 1.62", "S227": "H245 1.34, C226 1.83", "H245": "S227 1.34"}, "bader_charges_e": {"Si141": 3.36, "O211": -1.44, "S227": -0.01, "H245": -0.05, "sum over the atoms from the gas": 0.03}, "gap_eV": {"r²SCAN+rVV10": 4.15, "HSE06-D3(BJ)": 4.93}, "dipole_e_Å": -0.28}, {"state": "the saddle", "is": "a saddle", "energy_eV": 0.68, "lengths_Å": {"H245–O211": 1.13, "Si141–S227": 2.4, "S227–H245": 1.75, "Si141–O211": 1.8}, "angles_deg": {"S227–H245–O211": 129, "Si141–O211–H245": 93, "H245–S227–Si141": 61, "O211–Si141–S227": 75}, "imaginary_wavenumber_per_cm": 642, "bonded_neighbours_Å": {"Si141": "O155 1.63, O132 1.66, O129 1.67, O211 1.80, S227 2.40", "O211": "H213 0.97, H245 1.13, Si141 1.80", "S227": "C226 1.83, Si141 2.40", "H245": "O211 1.13"}, "bader_charges_e": {"Si141": 3.27, "O211": -1.34, "S227": -0.61, "H245": 0.53}, "gap_eV": {"r²SCAN+rVV10": 4.69, "HSE06-D3(BJ)": 5.44}, "dipole_e_Å": -0.14}, {"state": "the path's end", "is": "a minimum", "energy_eV": -0.08, "lengths_Å": {"H245–O211": 0.97, "Si141–S227": 2.11, "S227–H245": 2.36, "Si141–O211": 3.7}, "bonded_neighbours_Å": {"Si141": "O155 1.61, O129 1.63, O132 1.64, S227 2.11", "O211": "H213 0.96, H245 0.97", "S227": "C226 1.85, Si141 2.11", "H245": "O211 0.97"}, "bader_charges_e": {"Si141": 3.23, "O211": -1.17, "S227": -0.82, "H245": 0.57}, "gap_eV": {"r²SCAN+rVV10": 4.99, "HSE06-D3(BJ)": 5.76}, "dipole_e_Å": -0.27}, {"state": "the surface after the step", "is": "a minimum", "lengths_Å": {"Si141–S227": 2.1}, "bonded_neighbours_Å": {"Si141": "O155 1.61, O129 1.63, O132 1.65, S227 2.10", "S227": "C226 1.84, Si141 2.10"}, "bader_charges_e": {"Si141": 3.23, "S227": -0.81}, "gap_eV": {"r²SCAN+rVV10": 4.76, "HSE06-D3(BJ)": 5.53}, "band_edges_from_the_vacuum_eV": {"r²SCAN+rVV10": {"highest_filled": -6.16, "lowest_empty": -1.4}, "HSE06-D3(BJ)": {"highest_filled": -6.72, "lowest_empty": -1.19}}, "dipole_e_Å": -0.26}, {"state": "the leaving gas", "is": "a molecule of H₂O", "lengths_Å": {"H245–O211": 0.96}, "bonded_neighbours_Å": {"O211": "H245 0.96, H213 0.96", "H245": "O211 0.96"}, "bader_charges_e": {"O211": -1.13, "H245": 0.57}, "homo_lumo_gap_eV": {"r²SCAN+rVV10": 7.22, "HSE06-D3(BJ)": 7.97}}], "vibrations_at_its_top": {"method": "r²SCAN+rVV10, harmonic, with imaginary wavenumbers written as negative", "moving_atoms": "C8H19OSSi", "zero_point_energy_less_the_reactants_eV": 0.01, "wavenumbers_per_cm": [3671, 3090, 3090, 3078, 3074, 3062, 3042, 3033, 3028, 3024, 3015, 3013, 3009, 3002, 2997, 2994, 2987, 2970, 1835, 1504, 1494, 1488, 1488, 1480, 1480, 1475, 1467, 1461, 1398, 1384, 1383, 1372, 1366, 1344, 1324, 1321, 1317, 1295, 1287, 1268, 1235, 1202, 1180, 1155, 1122, 1110, 1100, 1070, 1060, 1041, 1023, 982, 945, 903, 898, 862, 833, 812, 793, 776, 748, 724, 672, 664, 541, 522, 501, 443, 428, 402, 352, 345, 285, 276, 255, 232, 210, 179, 174, 159, 136, 130, 115, 92, 88, 68, 47, 33, 29, -635]}, "positions_Å": {"the saddle": "O129 8.74 10.70 13.42; O132 6.92 9.01 14.01; Si141 7.70 10.32 14.68; O155 7.06 11.81 14.81; O211 9.16 9.97 15.66; H213 9.97 10.47 15.48; C219 14.18 9.41 16.10; C220 12.95 8.57 15.76; C221 12.11 8.20 16.98; C222 11.11 7.10 16.68; C223 10.23 6.70 17.87; C224 9.00 7.59 18.09; C225 7.92 7.33 17.05; C226 6.66 8.17 17.18; S227 6.86 9.97 16.90; H228 14.73 9.71 15.20; H229 14.86 8.86 16.74; H230 13.91 10.32 16.63; H231 12.33 9.09 15.02; H232 13.27 7.65 15.26; H233 11.61 9.10 17.37; H234 12.78 7.87 17.79; H235 11.67 6.22 16.34; H236 10.49 7.39 15.83; H237 10.84 6.69 18.77; H238 9.88 5.67 17.72; H239 8.58 7.40 19.08; H240 9.30 8.64 18.09; H241 8.33 7.45 16.04; H242 7.62 6.28 17.12; H243 6.25 8.08 18.19; H244 5.90 7.82 16.48; H245 8.58 10.03 16.63", "the surface after the step": "O129 8.82 10.73 13.44; O132 6.86 9.03 13.93; Si141 7.68 10.32 14.53; O155 6.83 11.68 14.72; C219 15.76 10.61 16.27; C220 14.72 9.69 15.66; C221 13.92 8.92 16.71; C222 12.94 7.92 16.10; C223 12.15 7.16 17.17; C224 10.81 7.83 17.50; C225 9.77 7.47 16.45; C226 8.41 8.11 16.65; S227 8.41 9.94 16.47; H228 16.42 11.03 15.51; H229 16.39 10.07 16.99; H230 15.29 11.44 16.81; H231 14.03 10.26 15.04; H232 15.19 8.97 14.97; H233 13.39 9.62 17.36; H234 14.62 8.38 17.36; H235 13.49 7.23 15.46; H236 12.26 8.46 15.43; H237 12.76 7.08 18.07; H238 11.96 6.14 16.83; H239 10.45 7.49 18.48; H240 10.94 8.91 17.56; H241 10.14 7.72 15.45; H242 9.63 6.39 16.46; H243 8.05 7.94 17.66; H244 7.66 7.71 15.97"}}, {"sort": "scission of its S–H bond", "equation": "OctSH → C₈H₁₇S* + H*, by S–H scission, opening one of the face's Si–O bonds", "reacting_bonds": {"where_the_path's_search_began": "with the molecule's H brought to an O atom bonded to two Si, and its S to a Si atom bonded to four O, across the bond between those", "bonds_to_form": ["H245–O178", "S227–Si124"], "bonds_to_break": ["S227–H245", "O178–Si124"]}, "outcome": "One saddle was found on the path.", "values": [{"quantity": "barrier, from the bound molecule to the highest saddle", "eV": {"r²SCAN+rVV10": 1.45, "HSE06-D3(BJ)": 1.42, "optB88-vdW": 1.49, "rev-vdW-DF2": 1.44, "ωB97M-V": 1.6}, "agreement": "The slab's 5 methods with dispersion span 0.18 eV, or 12% of r²SCAN+rVV10's value."}, {"quantity": "energy of the highest saddle, from the reactants apart", "eV": {"r²SCAN+rVV10": 0.56, "HSE06-D3(BJ)": 0.41, "optB88-vdW": 0.35, "rev-vdW-DF2": 0.6, "ωB97M-V": 0.68}, "agreement": "The slab's 5 methods with dispersion agree on the sign, and span 0.33 eV, or 59% of r²SCAN+rVV10's value."}, {"quantity": "reaction energy with all the products on the surface, from the reactants apart", "eV": {"r²SCAN+rVV10": -0.59, "HSE06-D3(BJ)": -0.75, "optB88-vdW": -0.69, "rev-vdW-DF2": -0.38, "ωB97M-V": -0.63}, "agreement": "The slab's 5 methods with dispersion agree on the sign, and span 0.37 eV, or 63% of r²SCAN+rVV10's value."}], "states": [{"state": "the saddle", "is": "a saddle", "energy_eV": 0.56, "lengths_Å": {"H245–O178": 1.23, "S227–Si124": 2.35, "S227–H245": 1.61, "O178–Si124": 1.84}, "angles_deg": {"S227–H245–O178": 132, "Si124–O178–H245": 88, "H245–S227–Si124": 64, "O178–Si124–S227": 76}, "imaginary_wavenumber_per_cm": 934, "bonded_neighbours_Å": {"Si124": "O135 1.64, O112 1.66, O98 1.67, O178 1.84, S227 2.35", "O178": "H245 1.23, Si150 1.63, Si124 1.84", "S227": "H245 1.61, C226 1.83, Si124 2.35", "H245": "O178 1.23, S227 1.61"}, "bader_charges_e": {"Si124": 3.25, "O178": -1.56, "S227": -0.54, "H245": 0.46, "sum over the atoms from the gas": 0.01}, "gap_eV": {"r²SCAN+rVV10": 5.37, "HSE06-D3(BJ)": 6.15}, "dipole_e_Å": 0.02}, {"state": "the path's end", "is": "a minimum", "energy_eV": -0.59, "lengths_Å": {"H245–O178": 0.97, "S227–Si124": 2.11, "S227–H245": 3.59, "O178–Si124": 3.3}, "bonded_neighbours_Å": {"Si124": "O112 1.60, O135 1.61, O98 1.66, S227 2.11", "O178": "H245 0.97, Si150 1.61", "S227": "C226 1.83, Si124 2.11", "H245": "O178 0.97"}, "bader_charges_e": {"Si124": 3.23, "O178": -1.52, "S227": -0.78, "H245": 0.67, "sum over the atoms from the gas": 0.0}, "gap_eV": {"r²SCAN+rVV10": 4.98, "HSE06-D3(BJ)": 5.73}, "dipole_e_Å": -0.12}]}], "rates": {"about": "Rates are by transition-state theory, from each named method's energies on r²SCAN+rVV10's structures, with a value for each temperature. The spread is the range of the methods' logarithms. rev-vdW-DF2 and optB88-vdW are close kin, so their agreement shows little. Gases are ideal, with their translation, rigid rotation, symmetry number and spin. Calculated vibrations are r²SCAN+rVV10's harmonic ones, of the whole molecule and of the surface's light atoms that it engages. A small imaginary one counts as real, and any under 50 cm⁻¹ is raised to that. Every site is taken to cover 0.2 nm², to match the calculated one, to ignore its neighbours and to trap each molecule that strikes it while it's empty. Desorption follows from that by detailed balance. “At once” marks a constant over kT/h, about 10¹³ s⁻¹, where this theory fails and no spread is given. A reaction's rate is how fast an unreacted site is converted for good, if that were its only reaction. A product can fall back until its by-product leaves, or until a further step uses it up, which is assumed to take a second. Only the time that a site spends unreacted is counted, so a rate can exceed that step's. The rate includes the wait for a molecule, so it can't exceed the collisions, and methods that all reach that limit may still differ on the barrier. Tunnelling, other conformers and a weakly bound molecule's free gliding are left out, so the spread isn't the whole error. These are single steps on an ideal face, and not rates of growth.", "celsius": [150, 250, 350, 450], "gas_pressure_Pa": 10, "log10_collisions_with_a_site_per_second": [4.3, 4.3, 4.2, 4.2], "the_whole_molecule": {"vibrations": "calculated", "entropy_of_adsorption_J_per_mol_K_at_250_C_and_1_bar": -204, "desorption": {"log10_prefactor_per_second_at_250_C": 18.7, "arrhenius_activation_energy_eV_at_250_C": {"r²SCAN+rVV10": 0.77, "rev-vdW-DF2": 0.73, "optB88-vdW": 1.03, "HSE06-D3(BJ)": 0.9, "ωB97M-V": 0.8}, "log10_rate_constant_per_second": {"r²SCAN+rVV10": [9.5, 11.3, 12.5, "at once"], "rev-vdW-DF2": [10.1, 11.7, 12.8, "at once"], "optB88-vdW": [6.5, 8.8, 10.4, 11.5], "HSE06-D3(BJ)": [8.0, 10.1, 11.5, 12.4], "ωB97M-V": [9.1, 11.0, 12.2, 13.1], "spread": [3.6, 2.9, 2.4, null]}}, "log10_share_of_sites_taken_if_it_did_not_react": {"r²SCAN+rVV10": [-5.2, -7.0, -8.2, -9.1], "rev-vdW-DF2": [-5.7, -7.5, -8.6, -9.4], "optB88-vdW": [-2.1, -4.6, -6.2, -7.3], "HSE06-D3(BJ)": [-3.7, -5.8, -7.2, -8.2], "ωB97M-V": [-4.8, -6.7, -8.0, -8.9], "spread": [3.6, 2.9, 2.4, 2.1]}}, "reactions": [{"equation": "OH* + OctSH → C₈H₁₇S* + H₂O", "vibrations": "calculated", "over_its_transition_state_from_the_bound_molecule": {"log10_prefactor_per_second_at_250_C": 11.2, "arrhenius_activation_energy_eV_at_250_C": {"r²SCAN+rVV10": 1.51, "rev-vdW-DF2": 1.46, "optB88-vdW": 1.48, "HSE06-D3(BJ)": 1.54, "ωB97M-V": 1.61}, "log10_rate_constant_per_second": {"r²SCAN+rVV10": [-6.8, -3.4, -1.0, 0.6], "rev-vdW-DF2": [-6.2, -2.9, -0.7, 1.0], "optB88-vdW": [-6.5, -3.1, -0.8, 0.8], "HSE06-D3(BJ)": [-7.2, -3.7, -1.3, 0.4], "ωB97M-V": [-8.0, -4.4, -1.9, -0.1], "spread": [1.8, 1.5, 1.2, 1.1]}}, "log10_reverse_rate_constant_per_second": {"r²SCAN+rVV10": [4.1, 5.5, 6.5, 7.2], "rev-vdW-DF2": [5.0, 6.2, 7.1, 7.7], "optB88-vdW": [4.3, 5.7, 6.6, 7.3], "HSE06-D3(BJ)": [3.7, 5.2, 6.3, 7.0], "ωB97M-V": [2.7, 4.4, 5.6, 6.4], "spread": [2.3, 1.8, 1.5, 1.3]}, "desorption_of_its_by_product": "at once", "log10_chance_that_a_colliding_molecule_reacts_before_it_leaves": {"r²SCAN+rVV10": [-16.3, -14.7, -13.5, -12.7], "rev-vdW-DF2": [-16.3, -14.7, -13.5, -12.6], "optB88-vdW": [-13.0, -12.0, -11.3, -10.7], "HSE06-D3(BJ)": [-15.2, -13.8, -12.8, -12.0], "ωB97M-V": [-17.1, -15.3, -14.1, -13.1], "spread": [4.1, 3.3, 2.8, 2.4]}, "log10_rate_per_site_per_second_if_it_were_the_only_reaction": {"r²SCAN+rVV10": [-12.0, -10.4, -9.3, -8.5], "rev-vdW-DF2": [-12.0, -10.4, -9.3, -8.4], "optB88-vdW": [-8.7, -7.7, -7.0, -6.5], "HSE06-D3(BJ)": [-10.9, -9.5, -8.5, -7.8], "ωB97M-V": [-12.8, -11.0, -9.8, -8.9], "spread": [4.1, 3.3, 2.8, 2.4]}}, {"equation": "OctSH → C₈H₁₇S* + H*, by S–H scission, opening one of the face's Si–O bonds", "note": "By r²SCAN+rVV10 at 150 °C its product mostly falls back, so its rate rests on the assumed further step, and would be higher if that is quicker.", "vibrations": "calculated", "over_its_transition_state_from_the_bound_molecule": {"log10_prefactor_per_second_at_250_C": 12.4, "arrhenius_activation_energy_eV_at_250_C": {"r²SCAN+rVV10": 1.37, "rev-vdW-DF2": 1.36, "optB88-vdW": 1.41, "HSE06-D3(BJ)": 1.34, "ωB97M-V": 1.53}, "log10_rate_constant_per_second": {"r²SCAN+rVV10": [-4.0, -0.8, 1.3, 2.8], "rev-vdW-DF2": [-3.9, -0.8, 1.3, 2.9], "optB88-vdW": [-4.5, -1.2, 0.9, 2.5], "HSE06-D3(BJ)": [-3.6, -0.6, 1.5, 3.0], "ωB97M-V": [-5.8, -2.3, 0.0, 1.7], "spread": [2.2, 1.7, 1.5, 1.3]}}, "log10_reverse_rate_constant_per_second": {"r²SCAN+rVV10": [0.9, 3.2, 4.8, 6.0], "rev-vdW-DF2": [3.0, 5.0, 6.3, 7.2], "optB88-vdW": [2.3, 4.4, 5.8, 6.8], "HSE06-D3(BJ)": [0.9, 3.2, 4.8, 6.0], "ωB97M-V": [-1.0, 1.7, 3.5, 4.9], "spread": [4.0, 3.3, 2.8, 2.3]}, "log10_rate_of_first_reaching_its_product_per_site_per_second": {"r²SCAN+rVV10": [-9.2, -7.9, -7.0, -6.3], "rev-vdW-DF2": [-9.6, -8.2, -7.3, -6.5], "optB88-vdW": [-6.6, -5.8, -5.2, -4.8], "HSE06-D3(BJ)": [-7.3, -6.4, -5.7, -5.2], "ωB97M-V": [-10.6, -9.0, -8.0, -7.1], "spread": [4.0, 3.2, 2.8, 2.3]}, "log10_rate_per_site_per_second_if_it_were_the_only_reaction": {"r²SCAN+rVV10": [-10.1, -11.1, -11.8, -12.3], "rev-vdW-DF2": [-12.6, -13.2, -13.5, -13.8], "optB88-vdW": [-8.9, -10.2, -11.0, -11.6], "HSE06-D3(BJ)": [-8.3, -9.6, -10.5, -11.2], "ωB97M-V": [-10.7, -10.8, -11.5, -12.0], "spread": [4.3, 3.6, 3.0, 2.6]}}]}, "run_times": ["placing of the adsorbate's starts, by geometry alone: 11 s on 4 vCPUs (AMD EPYC).", "relaxations with a learned potential, and not DFT, 2 runs (245 atoms): 2 to 66 s each on one shared H100.", "anneals by molecular dynamics, and relaxations with a learned potential, and not DFT, 3 runs (242 to 245 atoms): 53 to 70 s each on one shared H100.", "search for poses with the learned potential PET-MAD-S 1.6.0 and D3 (245 atoms): 5,462 s on 16 vCPUs (AMD EPYC).", "r²SCAN+rVV10 relaxation, with the learned potential PET-MAD choosing the steps, 14 runs (218 to 245 atoms): 117 to 538 s each on 16 vCPUs (AMD EPYC, Intel Xeon).", "r²SCAN+rVV10 single point, with a search for lower electronic states, 5 runs (218 atoms): 169 to 398 s each on 16 vCPUs (AMD EPYC, Intel Xeon).", "r²SCAN+rVV10 relaxation of a molecule in the DFT code, with the learned potential PET-MAD choosing the steps, 2 runs (3 to 27 atoms): 30 to 63 s each on 8 vCPUs (AMD EPYC, Intel Xeon).", "r²SCAN+rVV10 single point of a molecule in the DFT code, with a search for lower electronic states, 2 runs (3 to 27 atoms): 20 to 35 s each on 8 vCPUs (AMD EPYC, Intel Xeon).", "a run of the DFT code that needed more memory, 14 runs (218 to 245 atoms): 112 to 1,252 s each on 16 vCPUs (AMD EPYC, Intel Xeon).", "r²SCAN+rVV10 single point, with a search for lower electronic states, 10 runs (242 to 245 atoms): 170 to 456 s each on 32 vCPUs (Intel Xeon).", "search for the step's paths with the learned potential PET-MAD and D3(BJ), 2 runs (245 atoms): 7,679 to 8,846 s each on 32 vCPUs (AMD EPYC).", "first guesses at the step's saddles with the learned potential PET-MAD and D3(BJ), 2 runs (245 atoms): 931 to 957 s each on 16 vCPUs (AMD EPYC).", "searches for saddles and their ends with a learned potential, and not DFT, 6 runs (245 atoms): 67 to 322 s each on one shared H100.", "turning groups about their bonds, with no energies, 2 runs: 4 to 5 s each on 4 vCPUs (AMD EPYC, Intel Xeon).", "checks of the proposed structures with the learned potential PET-MAD and D3(BJ), 2 runs (245 atoms): 428 to 681 s each on 8 vCPUs (AMD EPYC).", "r²SCAN+rVV10 search for saddles and their ends in the DFT code, with the learned potential PET-MAD choosing the steps, 2 runs (245 atoms): 2,211 to 2,282 s each on 32 vCPUs (Intel Xeon).", "rev-vdW-DF2 single point of a molecule in the DFT code, with a search for lower electronic states, 2 runs (3 to 27 atoms): 13 to 31 s each on 8 vCPUs (AMD EPYC).", "optB88-vdW single point of a molecule in the DFT code, with a search for lower electronic states, 2 runs (3 to 27 atoms): 27 to 34 s each on 8 vCPUs (AMD EPYC, Intel Xeon).", "HSE06-D3(BJ) single point of a molecule in the DFT code, with a search for lower electronic states (27 atoms): 13 s on one H200.", "ωB97M-V single point of a molecule in the DFT code, with a search for lower electronic states (27 atoms): 15 s on one H200.", "rev-vdW-DF2 single point, with a search for lower electronic states, 2 runs (218 to 245 atoms): 135 to 218 s each on 16 vCPUs (AMD EPYC, Intel Xeon).", "optB88-vdW single point, with a search for lower electronic states, 2 runs (218 to 245 atoms): 120 to 304 s each on 16 vCPUs (AMD EPYC, Intel Xeon).", "HSE06-D3(BJ) single point, with a search for lower electronic states, 2 runs (218 to 245 atoms): 597 to 669 s each on 16 vCPUs (AMD EPYC).", "ωB97M-V single point, with a search for lower electronic states, 2 runs (218 to 245 atoms): 2,200 to 2,988 s each on 32 vCPUs (Intel Xeon).", "rev-vdW-DF2 single points on 3 structures in the DFT code, with a search for lower electronic states (245 atoms): 607 s on 16 vCPUs (AMD EPYC).", "optB88-vdW single points on 3 structures in the DFT code, with a search for lower electronic states (245 atoms): 388 s on 16 vCPUs (AMD EPYC).", "HSE06-D3(BJ) single points on 3 structures in the DFT code, with a search for lower electronic states (245 atoms): 3,529 s on 16 vCPUs (Intel Xeon).", "ωB97M-V single points on 3 structures in the DFT code, with a search for lower electronic states (245 atoms): 8,959 s on 32 vCPUs (Intel Xeon).", "HSE06-D3(BJ) single point of a molecule in the DFT code, with a search for lower electronic states (3 atoms): 35 s on 8 vCPUs (Intel Xeon).", "ωB97M-V single point of a molecule in the DFT code, with a search for lower electronic states (3 atoms): 35 s on 8 vCPUs (AMD EPYC).", "rev-vdW-DF2 single points on 4 structures in the DFT code, with a search for lower electronic states (245 atoms): 1,218 s on 16 vCPUs (Intel Xeon).", "optB88-vdW single points on 4 structures in the DFT code, with a search for lower electronic states (245 atoms): 526 s on 16 vCPUs (AMD EPYC).", "HSE06-D3(BJ) single points on 4 structures in the DFT code, with a search for lower electronic states (245 atoms): 6,962 s on 16 vCPUs (Intel Xeon).", "ωB97M-V single points on 4 structures in the DFT code, with a search for lower electronic states (245 atoms): 5,193 s on 32 vCPUs (AMD EPYC).", "r²SCAN+rVV10 force constants by finite differences in the DFT code, 27 runs (218 to 245 atoms): 652 to 5,108 s each on 16 vCPUs (AMD EPYC, Intel Xeon).", "r²SCAN+rVV10 force constants by finite differences in the DFT code, 2 runs (3 to 27 atoms): 50 to 1,593 s each on 8 vCPUs (AMD EPYC)."]}